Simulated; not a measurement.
{"material": "amorphous Zr₅₄La₃₁Hf₁₅ oxide", "nominal_atomic_percent": {"Hf": 5.27, "La": 10.9, "O": 64.85, "Zr": 18.98}, "how_its_cells_were_made": "The learned potential PET-MAD-S 1.6 cooled 6 melts of about 100 atoms (starting temperature 4100 to 4400 K) at 90 to 98 K/ps, with its pressure corrected to DFT's, to 45% of their starting temperature, and then to 300 K in a few ps. VASP, in r²SCAN+rVV10 without spin, then relaxed each glass's atoms and volume at 0 K. Springs kept the hot anions from pairing. So fast a quench leaves more disorder than a real glass has, and the composition may really crystallise or unmix.", "cells": 6, "density": {"method": "The volume that VASP's r²SCAN+rVV10 gave after the learned potential's quench.", "known_error": "It was 4% from the measured density (root mean square) in 45 oxide glasses and dense films.", "g_per_cm3": 6.27}, "thermal_conductivity": {"method": "Calculated by the harmonic theory of Allen and Feldman, in r²SCAN+rVV10 without spin, by our plane-wave PAW DFT code. That relaxed each cell's atoms again at its volume, to 0.003 eV/Å, and found its force constants by perturbation theory, at 500 eV and Γ. They were interpolated to 4×4×4 wavevectors, with the long-ranged forces of the Born charges. A mode's diffusivity sums its couplings to the others by the heat flux, and we gave that sum's delta function a Gaussian's standard deviation of 0.99 to 1.1 meV, which is four spacings of the lower half of the modes. The modes have Bose–Einstein statistics, and the structure is frozen at every temperature. Anharmonicity, the long free paths of sound waves, any electrons' heat and a film's interfaces are left out.", "known_error": "It usually reads low, and it failed its check on films. For about 55 bulk oxide glasses at room temperature, it gave a median 0.8 of the measured value, and 0.65 to 1.1 for eight in ten. About a quarter of those were measured as diffusivities, which we multiplied by our own heat capacities. For 19 oxide and nitride films the median was 0.8 too, but that range was 0.5 to 1.6, and it predicted the changes between one laboratory's films no better than assuming none. In–Zn and In–Ga–Zn oxides read 0.45 to 0.75, and no oxide of Hf or Zr could be checked. Other temperatures are nearly unchecked, and the cold values can be much lower still, as Si₃N₄'s was at 100 K.", "numerical_tests": "In tests on three to fourteen oxide cells each, other k-points, a higher cutoff or HSE06 moved the value at 300 K by under 2%. Twice the atoms moved Al₂O₃'s by 2%, and SiO₂'s by −1 ± 8%. VASP's force constants, with our own sum, agreed within 3% in two cells.", "cautions": ["Some of these results are doubtful; see the notes after them."], "at_300_k_w_per_m_k": 0.852, "its_standard_error_over_the_cells": 0.01, "by_cell_at_300_k_w_per_m_k": {"1": 0.886, "2": 0.82, "3": 0.88, "4": 0.823, "5": 0.845, "6": 0.859}, "thermal_diffusivity_at_300_k_mm2_per_s": 0.361, "by_temperature_w_per_m_k": {"100 K": 0.436, "150 K": 0.6, "200 K": 0.717, "250 K": 0.797, "300 K": 0.852, "400 K": 0.919, "500 K": 0.955, "600 K": 0.976}, "notes_on_the_results": {"cautions": ["In cells 1 and 6, some interpolated modes away from Γ are imaginary, and are left out.", "In cell 1, halving or doubling the Gaussian changes the value at 100 K by 17%."]}}, "minimum_thermal_conductivity": {"method": "Cahill and Pohl's formula, for comparison, with the speeds of sound from Voigt's averages of VASP's r²SCAN+rVV10 elastic constants. For those a learned potential proposed how the ions follow a strain.", "known_error": "For about 75 oxides and nitrides, the value at 300 K was a median 1.0 times the measured one, and 0.7 to 1.6 for eight in ten. Such cells' Young's moduli average about a fifth under the measured ones, so the speeds are probably a tenth low.", "longitudinal_and_transverse_speeds_km_per_s": [5.2, 2.64], "at_300_k_w_per_m_k": 0.9, "at_high_temperature_w_per_m_k": 1.0}, "thermodynamics": {"method": "Our harmonic sums over the same r²SCAN+rVV10 modes of our DFT code, at constant volume.", "known_error": "They weren't checked against measurements. They leave out anharmonicity, expansion, the glass transition and the configurational entropy.", "heat_capacity_j_per_g_k": {"100 K": 0.162, "150 K": 0.243, "200 K": 0.303, "250 K": 0.346, "300 K": 0.376, "400 K": 0.414, "500 K": 0.434, "600 K": 0.446}, "vibrational_entropy_at_300_k_j_per_k_and_mole_of_atoms": 21.4, "zero_point_energy_mev_per_atom": 62.2}, "vibrations": {"method": "Our sums over the same harmonic r²SCAN+rVV10 modes and Allen–Feldman diffusivities of our DFT code, with the cells pooled. A participation ratio is 1 where all atoms share a mode's energy equally.", "known_error": "They weren't checked against measurements. In four cells of various glasses, VASP's wavenumbers agreed within about 5 cm⁻¹ (root mean square). So small a cell describes the lowest band poorly, and overstates a localised mode's participation ratio.", "columns": ["per cent of the modes", "their mean diffusivity in mm²/s", "per cent of the conductivity at 300 K", "their mean participation ratio at Γ", "per cent of the infrared intensity at Γ, by the Born charges of every cell"], "by_wavenumber_per_cm": {"0 to 50": [1.9, 0.968, 6.3, 0.19, 0.2], "50 to 100": [8.3, 0.505, 14.6, 0.22, 1.2], "100 to 150": [10.3, 0.432, 15.2, 0.29, 2.9], "150 to 200": [9.5, 0.368, 11.6, 0.38, 5.2], "200 to 250": [9.1, 0.318, 9.2, 0.41, 9.4], "250 to 300": [9.0, 0.307, 8.4, 0.41, 13.4], "300 to 350": [8.3, 0.314, 7.5, 0.4, 15.4], "350 to 400": [7.7, 0.315, 6.5, 0.37, 15.5], "400 to 450": [7.6, 0.313, 6.0, 0.34, 11.5], "450 to 500": [7.0, 0.294, 4.8, 0.33, 8.8], "500 to 550": [6.2, 0.289, 3.8, 0.31, 6.9], "550 to 600": [4.6, 0.284, 2.5, 0.31, 4.3], "600 to 650": [2.7, 0.272, 1.3, 0.25, 2.0], "650 to 700": [3.3, 0.235, 1.2, 0.25, 1.2], "700 to 750": [3.0, 0.173, 0.7, 0.18, 1.1], "750 to 800": [1.3, 0.106, 0.2, 0.1, 0.7], "800 to 850": [0.2, 0.028, 0.0, 0.04, 0.1]}}, "dielectric_response": {"method": "Perturbation theory in r²SCAN+rVV10 by our DFT code, on a shifted 2×2×2 mesh, with the ions' part from the harmonic modes at Γ. One soft mode can dominate that part in a cell, so these are medians over every cell.", "known_error": "These weren't themselves checked against measurements. In 356 oxide cells both constants were a median 2% above those of a method in VASP, whose static constant erred by about 25% against measured oxides. That one was 1.6 to 1.8 times too high for five of nine films with much La or Zr, and only 0.4 to 0.6 of the four highest measured constants, those of Nb₂O₅, SrTa₂O₆, LaLuO₃ and a bismuth borate.", "electronic_dielectric_constant": 4.42, "static_dielectric_constant": 23.8, "mean_born_charges_e": {"Hf": 4.97, "La": 4.26, "O": -2.59, "Zr": 5.02}}, "run_times": ["r²SCAN+rVV10 relaxation, perturbation theory with a field and Allen–Feldman sums in our DFT code, 6 runs (97 to 102 atoms): 549 to 768 s each on 16 vCPUs (AMD EPYC)."]}